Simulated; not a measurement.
{"formula": "ZnO", "crystal": "ZnO", "space_group": "P6_3mc", "property": "how much a point defect lowers the lattice thermal conductivity", "of": {"defect": "Al on Zn's site", "site": "2b (0.3333, 0.6667, -0.0003)", "charge": 1, "unpaired_electrons": 0, "guest's_distance_from_that_site_in_r²SCAN_Å": 0.0, "masses_amu": {"Al": 27.0, "Zn": 65.4}, "1e20_per_cm3_as_percent_of_the_atoms": 0.12}, "series": ["Defects on Zn's site in ZnO, at a charge of +1, as scatterers of heat", "Al on Zn's site in ZnO, at each charge, as a scatterer of heat", "Al on Zn's site in different crystals, at a charge of +1, as a scatterer of heat"], "method": {"programs": "VASP 6.6.1 for the forces, phono3py 4.13 for three-phonon scattering and the Boltzmann equation, FourPhonon 1.3 for four-phonon scattering, and our own scripts for the sum over the three lowest branches, isotope scattering (by Tamura's formula), relaxations, force constants and T-matrix", "steps": ["The defect's spin and starting structure were taken from a separate search of ours in VASP, among several structures. By that search's energies in r²SCAN, set against HSE06's band edges, this is its stable charge for Fermi levels from 0 to 2.51 eV above the valence-band top, in a gap of 2.54 eV.", "It was relaxed in r²SCAN in supercells of 72 and 192 sites, and from r²SCAN's structure in HSE06 and in PBEsol in 72, each at that method's own lattice constants, in a uniform background charge. Since one k-point can distort a defect in the small supercell, r²SCAN relaxed it there with 3 symmetric ones, and the force that one alone then leaves was taken out of the other two methods' relaxations. Its distances and stretching constants are given for the large supercell in r²SCAN, and for the small one in the other two.", "In each of those, force constants were calculated for the guest and its first neighbours, and for any far-moved or spin-bearing atoms and their neighbours, by moves of ±0.02 Å, with symmetry used for equivalent atoms. In r²SCAN's small supercell that was done for the nearest 18 atoms, out to about the second neighbours, and every method takes the outer ones' part from there. HSE06 and PBEsol take the change from the small supercell to the large one from r²SCAN. Further out, to about 9 Å, the change in the force constants comes from the defect's strain and the pure crystal's third-order constants.", "Each phonon's rate of scattering is the T-matrix's, which holds to all orders for one defect in an endless crystal (after Mingo and others, 2010). It's averaged over the defect's orientations, multiplied by the concentration, and added to the phonon's other rates. A rate that is given for a frequency is a weighted mean over the phonons within about 12% of it, each scaled to it as the fourth power (or within about 20% and as the square, for the pure crystal's). So near a sharp resonance it can be far from the rate at that very frequency. Mass and bonds interfere, so their separate parts don't add up to the whole. A resonance here is a frequency at which one scattering channel's phase shift rises through an odd multiple of π/2, where that channel scatters as strongly as it can. It may be sharp or very broad, and is counted only if the shift goes on by at least 0.1π before it falls back. The shifts are found with the crystal's spectrum smoothed over about 0.2% of its highest frequency, so a resonance that needs a sharper feature of that spectrum, such as a flat band's edge, isn't counted. In 200 tests on coarser grids of frequencies and wavevectors, 96% gave the same result within 3%. In the others the lowest resonance moved by up to 60%, or was found on only one grid.", "The pure crystal was relaxed in each method, at 0 K and with no thermal expansion. HSE06's was relaxed in r²SCAN with the hybrid's change in the forces and stress added, as found in a supercell of 72 atoms.", "Its harmonic force constants come from moving each atom by ±0.02 Å, in r²SCAN in a supercell of 192 atoms. HSE06's and PBEsol's are those, plus the method's own difference from r²SCAN in 72 atoms. Each supercell has one k-point, away from Γ, and a cutoff of 420 eV. The dipoles' long-range part has VASP's Born charges in PBEsol, and the electronic permittivity in r²SCAN from our DFT code. It's multiplied by 1.09 in HSE06 and 0.88 in PBEsol, as fitted to their distant force constants.", "Its third- and fourth-order constants were fitted to the forces in small, randomly shaken supercells, in r²SCAN and in PBEsol. HSE06 has no fit of its own. It takes r²SCAN's, with the third order multiplied by 0.94, the ratio of the two methods' cubic forces in one shaken supercell.", "The conductivity is the lattice's alone, with three-phonon, four-phonon and natural isotope scattering, and is a mean over directions unless one is named. Relaxation times were summed over a mesh of 10,625 wavevectors, except in the three lowest branches, which our own script summed over 6,000 distinct ones that crowd towards Γ. There the three- and four-phonon rates are interpolated, with the three-phonon ones near Γ calculated on meshes two and four times as fine. For longer waves than were calculated, both are taken to fall as the square of the frequency. What the full solution of the Boltzmann equation adds to the relaxation times' result was taken from a mesh of 2,025 wavevectors, and the tunnelling between branches was added."], "known_error": "This method missed our pass mark against measurements at 300 K. For 11 impurities that give few free carriers, r²SCAN's added thermal resistivity is typically off by a factor of 1.6, either way, where the mark was 1.5. The worst three are off by 2.5 to 3, and the conductivity itself typically by 22%. Of 21 pairs of their samples that differ clearly, 15 are in the right order. A twelfth impurity gave no result. No oxide is in that check. It's much worse for dopants that give free carriers. For five in Si, 3C-SiC and GaN, the measured added resistivity is typically four times r²SCAN's, and can be far more, probably because the carriers' own scattering is left out. So these values aren't those of a crystal with that many free carriers. The change in the force constants is cut off beyond the nearest atoms, in every method alike. Against r²SCAN's own forces for a frozen sound wave, on ten dopants, that put the bonds' part of the scattering off by about 10% in the middle of the acoustic band, and by a typical factor of 1.5 (2.7 at worst) at the lowest frequencies tested, either way. Against published calculations of 12 defects, r²SCAN's added resistivity is within 40% for nine. For three shallow dopants it's about two to four times smaller than theirs, which we haven't explained."}, "results": {"r²SCAN": {"mean_conductivity_at_300_K_without_free_carriers_W_per_m_K": {"pure": 45.6, "1e17 per cm³": 45.6, "1e18 per cm³": 45.5, "1e19 per cm³": 44.5, "1e20 per cm³": 37.4, "1e21 per cm³": 18.2}, "defects_per_cm3_that_lower_it_by": {"a tenth": 4.8e+19, "half": 5.9e+20}, "with_1e20_defects_per_cm3": {"fall_at_300_K_percent": 18, "added_thermal_resistivity_at_300_K_m_K_per_kW": 4.8, "conductivity_at_300_K_with_part_of_the_scattering_W_per_m_K": {"the change of mass alone": 41.9, "the change of the bonds alone": 39.4}, "other_conductivities_W_per_m_K": {"across c, at 300 K": {"pure": 44.1, "with_defects": 36.2}, "along c, at 300 K": {"pure": 48.6, "with_defects": 39.8}, "at 200 K": {"pure": 77.9, "with_defects": 58.0}, "at 400 K": {"pure": 31.5, "with_defects": 27.2}, "at 600 K": {"pure": 18.9, "with_defects": 17.2}, "with boundaries that limit free paths to 20 nm, at 300 K": {"pure": 11.0, "with_defects": 9.77}, "with boundaries that limit free paths to 100 nm, at 300 K": {"pure": 22.2, "with_defects": 18.5}, "with boundaries that limit free paths to 1000 nm, at 300 K": {"pure": 36.3, "with_defects": 29.5}}, "below_which_half_of_the_heat_is_carried_by_relaxation_times_at_300_K": {"frequency_THz": {"pure": 2.4}, "free_path_nm": {"pure": 98}}, "mean_scattering_rates_of_phonons_at_300_K_per_ns": {"1.5 THz": {"by_the_defects": 1.3, "by_their_mass_alone": 0.28, "by_their_bonds_alone": 1.0, "in_the_pure_crystal": 14}, "2 THz": {"by_the_defects": 3.6, "by_their_mass_alone": 0.88, "by_their_bonds_alone": 2.7, "in_the_pure_crystal": 22}, "3 THz": {"by_the_defects": 21, "by_their_mass_alone": 8.3, "by_their_bonds_alone": 17, "in_the_pure_crystal": 72}, "4 THz": {"by_the_defects": 40, "by_their_mass_alone": 22, "by_their_bonds_alone": 30, "in_the_pure_crystal": 120}}}, "lowest_resonance": {"frequency_THz": 5.3}, "the_guest's_neighbours": [{"to": "4 O", "distance_Å": 1.79, "stretching_constant_eV_per_Å2": 11.9}], "Zn's_neighbours_in_the_pure_crystal": [{"to": "3 O", "distance_Å": 1.97, "stretching_constant_eV_per_Å2": 6.0}, {"to": "1 O", "distance_Å": 1.98, "stretching_constant_eV_per_Å2": 5.6}], "principal_stiffnesses_against_moving_that_atom_alone_eV_per_Å2": {"Al": [23.9, 25.2, 25.2], "Zn in the pure crystal": [10.8, 11.5, 11.5]}}, "HSE06": {"mean_conductivity_at_300_K_without_free_carriers_W_per_m_K": {"pure": 51.5, "1e17 per cm³": 51.5, "1e18 per cm³": 51.4, "1e19 per cm³": 50.4, "1e20 per cm³": 43.0, "1e21 per cm³": 22.1}, "defects_per_cm3_that_lower_it_by": {"a tenth": 5.3e+19, "half": 6.9e+20}, "with_1e20_defects_per_cm3": {"fall_at_300_K_percent": 17, "added_thermal_resistivity_at_300_K_m_K_per_kW": 3.8, "conductivity_at_300_K_with_part_of_the_scattering_W_per_m_K": {"the change of mass alone": 47.6, "the change of the bonds alone": 45.5}, "other_conductivities_W_per_m_K": {"across c, at 300 K": {"pure": 50.4, "with_defects": 42.1}, "along c, at 300 K": {"pure": 53.7, "with_defects": 44.8}, "at 200 K": {"pure": 88.8, "with_defects": 67.9}, "at 400 K": {"pure": 35.4, "with_defects": 31.0}, "at 600 K": {"pure": 21.1, "with_defects": 19.4}, "with boundaries that limit free paths to 20 nm, at 300 K": {"pure": 11.0, "with_defects": 9.81}, "with boundaries that limit free paths to 100 nm, at 300 K": {"pure": 22.6, "with_defects": 19.1}, "with boundaries that limit free paths to 1000 nm, at 300 K": {"pure": 39.1, "with_defects": 32.3}}, "below_which_half_of_the_heat_is_carried_by_relaxation_times_at_300_K": {"frequency_THz": {"pure": 2.3}, "free_path_nm": {"pure": 140}}, "mean_scattering_rates_of_phonons_at_300_K_per_ns": {"1.5 THz": {"by_the_defects": 0.96, "by_their_mass_alone": 0.25, "by_their_bonds_alone": 0.69, "in_the_pure_crystal": 11}, "2 THz": {"by_the_defects": 2.6, "by_their_mass_alone": 0.77, "by_their_bonds_alone": 1.9, "in_the_pure_crystal": 18}, "3 THz": {"by_the_defects": 14, "by_their_mass_alone": 5.9, "by_their_bonds_alone": 11, "in_the_pure_crystal": 66}, "4 THz": {"by_the_defects": 36, "by_their_mass_alone": 20, "by_their_bonds_alone": 26, "in_the_pure_crystal": 130}}}, "lowest_resonance": {"frequency_THz": 5.4}, "the_guest's_neighbours": [{"to": "4 O", "distance_Å": 1.8, "stretching_constant_eV_per_Å2": 11.1}], "Zn's_neighbours_in_the_pure_crystal": [{"to": "3 O", "distance_Å": 1.98, "stretching_constant_eV_per_Å2": 5.6}, {"to": "1 O", "distance_Å": 1.99, "stretching_constant_eV_per_Å2": 5.2}], "principal_stiffnesses_against_moving_that_atom_alone_eV_per_Å2": {"Al": [23.7, 24.9, 24.9], "Zn in the pure crystal": [10.6, 11.4, 11.4]}}, "PBEsol": {"mean_conductivity_at_300_K_without_free_carriers_W_per_m_K": {"pure": 44.0, "1e17 per cm³": 43.9, "1e18 per cm³": 43.8, "1e19 per cm³": 42.9, "1e20 per cm³": 36.5, "1e21 per cm³": 18.4}, "defects_per_cm3_that_lower_it_by": {"a tenth": 5.1e+19, "half": 6.5e+20}, "with_1e20_defects_per_cm3": {"fall_at_300_K_percent": 17, "added_thermal_resistivity_at_300_K_m_K_per_kW": 4.7, "conductivity_at_300_K_with_part_of_the_scattering_W_per_m_K": {"the change of mass alone": 40.4, "the change of the bonds alone": 38.5}, "other_conductivities_W_per_m_K": {"across c, at 300 K": {"pure": 42.8, "with_defects": 35.5}, "along c, at 300 K": {"pure": 46.3, "with_defects": 38.4}, "at 200 K": {"pure": 75.2, "with_defects": 57.1}, "at 400 K": {"pure": 30.4, "with_defects": 26.4}, "at 600 K": {"pure": 17.9, "with_defects": 16.4}, "with boundaries that limit free paths to 20 nm, at 300 K": {"pure": 10.4, "with_defects": 9.19}, "with boundaries that limit free paths to 100 nm, at 300 K": {"pure": 20.8, "with_defects": 17.4}, "with boundaries that limit free paths to 1000 nm, at 300 K": {"pure": 34.5, "with_defects": 28.3}}, "below_which_half_of_the_heat_is_carried_by_relaxation_times_at_300_K": {"frequency_THz": {"pure": 2.2}, "free_path_nm": {"pure": 110}}, "mean_scattering_rates_of_phonons_at_300_K_per_ns": {"1.5 THz": {"by_the_defects": 1.2, "by_their_mass_alone": 0.3, "by_their_bonds_alone": 0.9, "in_the_pure_crystal": 13}, "2 THz": {"by_the_defects": 3.4, "by_their_mass_alone": 0.94, "by_their_bonds_alone": 2.5, "in_the_pure_crystal": 22}, "3 THz": {"by_the_defects": 22, "by_their_mass_alone": 9.2, "by_their_bonds_alone": 17, "in_the_pure_crystal": 77}, "4 THz": {"by_the_defects": 41, "by_their_mass_alone": 25, "by_their_bonds_alone": 30, "in_the_pure_crystal": 120}}}, "lowest_resonance": {"frequency_THz": 5.0}, "the_guest's_neighbours": [{"to": "4 O", "distance_Å": 1.8, "stretching_constant_eV_per_Å2": 10.9}], "Zn's_neighbours_in_the_pure_crystal": [{"to": "4 O", "distance_Å": 1.97, "stretching_constant_eV_per_Å2": 5.6}], "principal_stiffnesses_against_moving_that_atom_alone_eV_per_Å2": {"Al": [22.3, 23.4, 23.4], "Zn in the pure crystal": [10.4, 10.9, 10.9]}}}, "agreement": "At 300 K, 1e20 of these defects per cm³ lower the mean conductivity by 18% in r²SCAN, 17% in HSE06 and 17% in PBEsol. So the methods roughly agree on the added resistivity, whose largest value is 1.26 times the smallest. Beside that of the Zn that it replaces, the guest's mean stiffness is 120% higher in r²SCAN, 119% higher in HSE06 and 115% higher in PBEsol. In every method the change of the bonds alone scatters more than that of mass. The lowest resonance is at 5.3 THz in r²SCAN, 5.4 THz in HSE06 and 5.0 THz in PBEsol.", "structure": {"host": {"cell_in_Å": {"r²SCAN": {"a": 3.241, "c": 5.22}, "HSE06": {"a": 3.255, "c": 5.244}, "PBEsol": {"a": 3.236, "c": 5.225}}, "sites_in_r²SCAN": [["Zn", "2b", 0.3333, 0.6667, -0.0003], ["O", "2b", 0.3333, 0.6667, 0.3793]], "starting_structure": "a measured one from the Crystallography Open Database"}, "the_guest's_place_in_r²SCAN_as_fractions_of_the_cell": [0.333, 0.667, 0.0], "nearby_atoms_in_r²SCAN_in_Å_from_the_guest_with_x_along_a_and_y_in_the_plane_of_a_and_b": [["Al", 0.0, 0.0, 0.0], ["O", 0.0, 0.0, 1.79], ["O", 1.47, -0.85, -0.57], ["O", 0.0, 1.7, -0.57], ["O", -1.47, -0.85, -0.57], ["Zn", 1.62, -0.94, 2.61], ["Zn", 0.0, 1.88, 2.61], ["Zn", -1.63, -0.94, 2.61], ["Zn", 1.62, -0.93, -2.62], ["Zn", 0.0, 1.87, -2.62], ["Zn", -1.62, -0.93, -2.62], ["O", 0.0, 0.0, -3.23], ["Zn", -1.63, 2.8, 0.0], ["Zn", 1.61, -2.81, 0.0], ["Zn", 3.24, 0.01, 0.0], ["Zn", 1.63, 2.8, 0.0], ["Zn", -3.24, 0.01, 0.0], ["Zn", -1.61, -2.81, 0.0]]}, "notes": {"on all the methods": ["These values are for this defect alone, spread at random, with no clusters or precipitates. The higher concentrations may be far more than the crystal can dissolve.", "A charged defect comes with free carriers or with other defects that balance its charge, and their own scattering is left out, as is any heat that carriers conduct. For a shallow dopant, the free carriers can scatter more than the dopant does.", "The charge's pull on the ions is included only within the supercell. In 16 tests in r²SCAN, carrying it on to 11 Å by Coulomb's law typically raised the added resistivity by about 10% (from −4 to +21%), so it's probably a little low here, unless other charges screen that pull. The rates at the lowest frequencies typically rose by half, and at most nearly threefold, while some others fell. In 56 more tests it moved the lowest resonance by over 10% in about a tenth, and at most by a factor of two.", "Spin–orbit coupling is left out.", "In r²SCAN, the added resistivity at 1e20 per cm³ changes by 3.5% without the finest mesh of wavevectors, by relaxation times, and by 0.94% if the second neighbours' own force constants come from the strain alone.", "The pure crystal's own force constants and scattering rates were calculated once beforehand, in 715 core-hours, which the runs below leave out.", "VASP prints its BRMIX warning once in a charged cell's first, rough run, since that starts from neutral atoms' density. That one is harmless."]}, "run_times": ["r²SCAN relaxation in VASP, 3 runs (72 to 192 atoms): 809 to 4,446 s each on 32 vCPUs (AMD EPYC, Intel Xeon).", "r²SCAN relaxation in VASP (72 atoms): 373 s on 16 vCPUs (Intel Xeon).", "r²SCAN force constants in VASP, 2 runs (72 atoms): 2,526 to 2,780 s each on 16 vCPUs (AMD EPYC).", "the change in the force constants, and the supercell's stability, 8 runs: 1 to 3 s each on 4 vCPUs (AMD EPYC, Intel Xeon).", "r²SCAN force constants in VASP, 3 runs (192 atoms): 3,604 to 5,778 s each on 32 vCPUs (AMD EPYC, Intel Xeon).", "the T-matrix, and the Boltzmann equation in phono3py, 3 runs: 179 to 261 s each on 16 vCPUs (AMD EPYC, Intel Xeon).", "the scattering's phase shifts, for any resonances, 3 runs: 91 to 100 s each on 16 vCPUs (AMD EPYC).", "HSE06 relaxation in VASP (72 atoms): 472 s on 32 vCPUs (AMD EPYC).", "HSE06 force constants in VASP, 3 runs (72 atoms): 1,077 to 1,551 s each on 32 vCPUs (AMD EPYC, Intel Xeon).", "PBEsol relaxation in VASP (72 atoms): 219 s on 16 vCPUs (AMD EPYC).", "PBEsol force constants in VASP (72 atoms): 712 s on 16 vCPUs (Intel Xeon)."]}